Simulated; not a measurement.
{"formula": "Fe2B", "space_group": "I4/mcm", "property": "dilute substitutional solute", "of": {"solute": "Ru"}, "method": {"name": "r²SCAN supercell, relaxed in a fixed cell and corrected for its strain", "program": "dft", "known_error": "In pure non-magnetic metals, plain r²SCAN missed 22 measured heats of solution by 0.13 eV on average and up to 0.5, 32 changes of volume by 0.6 Å³ and up to 3.8, with transition metals' the worst, and 18 bindings with a vacancy by 0.07 eV and up to 0.2, and all three heats at saturation were 0.3 to 0.7 eV too high; no compound was checked; no magnet was checked in this functional."}, "notes": ["Those differ slightly, which adds to the error of any difference between the runs, and can by itself fail a check.", "One atom of Ru took the place of one of Fe or B in a ferromagnetic supercell of 96 atoms that repeats every 10.2 Å, and the atoms were relaxed in the fixed cell. Each of two unlike sites was calculated.", "No site between the atoms was calculated. Each relaxation kept its starting symmetry, so a lower form with less would have been missed. Zero-point motion and the entropy of vibrations are left out.", "The remaining notes are on the crystal's structure and ground state.", "r²SCAN can give a metal moments that are too large, or that the real one lacks, and can choose the wrong order."], "caution": "The crystal's structure or ground state is in some doubt; see the notes after the results.", "values": {"replaces": "Fe", "heat_of_solution_from_its_element_eV": 0.12, "chemical_potential_of_the_replaced_atom_for_that_heat_from_its_element_eV": -0.19, "heat_of_solution_at_saturation_eV": 0.3, "change_of_volume_Å3_per_solute_atom": 3.9, "solute_moment_μB": 0.6}, "structure": {"cell": {"a": 5.09, "c": 4.238}, "sites": [["Fe", "8h", 0.1675, 0.6675, 0], ["B", "4a", 0, 0, 0.25]], "relaxed_in": "r²SCAN", "starting_structure": "a measured one from the Crystallography Open Database"}, "ground_state": {"method": "r²SCAN", "program": "dft", "energy_above_hull_meV_per_atom": 0, "magnetic_order": "ferromagnetic"}, "notes_on_the_results": {"notes": ["Its heat of solution on Fe is 0.12 eV, counted from hcp Ru (space group P6_3/mmc). That is for the growth of the host that favours the solute most, with a chemical potential, counted from the element at 0 K, of −0.19 eV for Fe, in equilibrium with solid Fe₃B₂ from OQMD. It would be 3.59 eV on B, in the growth that favours each. At saturation the heat on Fe is 0.30 eV, with chemical potentials, counted from the elements at 0 K, of 0.00 eV for Ru and −0.01 eV for Fe, in equilibrium with elemental Ru and solid RuB (structure by analogy). The higher that is, the less dissolves.", "Relaxing moves the nearest atoms: 4 B by 0.02 Å outwards on average; 3 Fe by 0.05 Å outwards on average. By the cell's stress and the host's bulk modulus, each atom of Ru would swell the crystal by 3.9 Å³, or 43% of a mean atom's volume. The Ru has a moment of 0.59 μB, along the host's. It changes the crystal's net moment by −1.53 μB.", "The remaining notes are on the crystal's structure and ground state.", "Learned potentials relaxed some other structures of this formula and put them higher, and DFT didn't calculate them, so one may still be lower."]}, "run_times": {"this_property": ["Choice of a supercell: 2 s on 16 vCPUs (Intel Xeon).", "r²SCAN single point, 6 runs (spin-polarised): from 48 s (6 atoms, 3,200 k-points) to 7.7 min (96 atoms, 200 k-points) on 16 vCPUs, summing to 13 min.", "r²SCAN single point (96 atoms, 200 k-points, spin-polarised): 7.1 min on 32 vCPUs (AMD EPYC).", "r²SCAN relaxation in a fixed cell, 4 runs (96 atoms, 16 k-points, spin-polarised): from 93 s (4 steps) to 2.4 min (5 steps) on 16 vCPUs (AMD EPYC), summing to 7.6 min.", "r²SCAN single point, 2 runs (96 atoms, 16 k-points, spin-polarised): 4.2 to 7.0 min each on 16 vCPUs (AMD EPYC).", "Together these used 12 vCPU-hours.", "Its runs, timed or not, include those on the perfect crystal, but not any shared ones behind its elements' energies and its competing phases."]}}